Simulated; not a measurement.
{"formula": "PdSe2S4Br2", "space_group": "P-1", "property": "relaxed structure and formation energy", "method": {"name": "r²SCAN+rVV10", "program": "dft", "known_error": "On crystals of molecules or chains in our tests, it missed measured formation enthalpies by 0.07 eV per atom and volumes by 3% on average. Its competing phases and elements may have used any of our builds. Put on one zero, their energies agreed within 0.13 meV per atom in nine of ten, but about one magnetic run in fifty ended in another state."}, "notes": ["The hull is built from a list of measured and predicted phases of these elements, in the same method. Most of those were relaxed by a learned potential and then loosely by DFT, which in a few left the potential's cell as it was.", "In our tests the cohesive energies of 22 transition metals missed by 0.4 eV per atom on average, and a compound carries its elements' errors in proportion.", "A label such as S1 counts that element's sites, in the structure's order.", "Our list of phases has no other structure of this formula, so none was compared.", "In our tests on compounds of Rh, Ir, Pd, Pt or Au with oxygen or a halogen, the gap in r²SCAN+rVV10 was typically 30 to 50% narrower than HSE06's, which may itself be too wide."], "values": {"formation_energy_eV_per_atom": -0.137, "energy_above_hull_meV_per_atom": 35, "cohesive_energy_eV_per_atom": 2.93, "band_gap_eV": 1.32, "gap_is_direct": true, "least_direct_gap_eV": 1.32, "density_g_per_cm3": 4.02, "volume_Å3_per_atom": 25.33, "magnetic_order": "none", "dimensions_of_bonding": 1, "is_polar": false, "nearest_neighbours_Å": {"S–S": 2.03, "Se–S": 2.27, "Pd–Se": 2.41, "Pd–Br": 2.46}, "neighbours": {"Pd": "2 Se at 2.41 Å and 4 Br (2 at 2.46 and 2 at 3.48 Å) [PdSe₂Br₂ square, angles 83 to 97°]", "Se": "2 S at 2.27 and 2.28 Å and 1 Pd at 2.41 Å", "S1": "1 S at 2.03 Å and 1 Se at 2.28 Å (S–S–Se 101°)", "S2": "1 S at 2.03 Å and 1 Se at 2.27 Å (S–S–Se 101°)", "Br": "2 Pd at 2.46 and 3.48 Å (92° apart)"}, "shortest_distances_of_other_pairs_Å": {"Pd–S": 3.53}, "lowest_mixture_of_other_formulas": [{"formula": "PdSe2Br2", "space_group": "C2/m", "share_of_atoms": 0.556, "formation_energy_eV_per_atom": -0.31, "structure_is_by_analogy": true}, {"formula": "S", "share_of_atoms": 0.444}], "energy_above_that_mixture_meV_per_atom": 35}, "structure": {"cell": {"a": 4.314, "b": 7.426, "c": 7.939, "alpha": 64.62, "beta": 83.17, "gamma": 84.92}, "sites": [["Pd", "1a", 0, 0, 0], ["Se", "2i", 0.1887, 0.7357, 0.2769], ["S", "2i", 0.0403, 0.5208, 0.7395], ["S", "2i", 0.1242, 0.2409, 0.4818], ["Br", "2i", 0.3934, 0.8517, 0.8413]], "relaxed_in": "r²SCAN+rVV10", "before_relaxation": {"source": "a calculated one from the Open Quantum Materials Database", "space_group": "P-1", "cell": {"a": 4.734, "b": 7.475, "c": 8.041, "alpha": 65.09, "beta": 84.67, "gamma": 82.51}, "sites": [["Pd", "1a", 0, 0, 0], ["Se", "2i", 0.1694, 0.7318, 0.2811], ["S", "2i", 0.0306, 0.5252, 0.7355], ["S", "2i", 0.1274, 0.2389, 0.4868], ["Br", "2i", 0.3798, 0.8409, 0.8604]]}}, "notes_on_the_results": {"notes": ["DFT reaches this structure both by itself and after a learned potential has taken the relaxation's first steps. No distortion of lower symmetry was looked for, except any that an order of spins or orbitals brings, so the crystal may be unstable against one.", "Through its 4 Br, Pd shares edges with 2 Pd. That count leaves out Se and S.", "The strongest bonds, judged by their lengths, form chains, and the shortest contact between those is S–Br at 3.37 Å.", "The formation energy is relative to fcc Pd (ferromagnetic in r²SCAN+rVV10, unlike the real metal; the moments lower that metal by about 10 meV per Pd atom), trigonal Se, orthorhombic S₈ and solid Br₂.", "No moments survive from a start with parallel spins.", "The band gap is direct, at the zone-boundary point k = (0.5, 0.5, 0.5). Here k is in the reciprocal axes of the conventional cell."]}, "run_times": {"relaxation_and_ground_state": ["The learned potential PET-MAD, first guess at the structure, which DFT may not use (9 atoms): 18 s on 4 vCPUs (Intel Xeon).", "r²SCAN+rVV10 single point, 2 runs (9 atoms, 45 k-points, spin-polarised): 9 to 19 s each on 16 vCPUs (Intel Xeon).", "r²SCAN+rVV10 relaxation, 5 runs (9 atoms): from 5 s (48 k-points, 2 steps) to 19 s (45 k-points, 11 steps) on 16 vCPUs (Intel Xeon), summing to 70 s.", "r²SCAN+rVV10 single point with band energies (9 atoms, 48 k-points, bands at 176 k-points): 13 s on 16 vCPUs (Intel Xeon).", "r²SCAN+rVV10 single point with band energies (9 atoms, 48 k-points, bands at 7 k-points): 12 s on 4 vCPUs (Intel Xeon).", "Together these used 32 vCPU-minutes."]}}